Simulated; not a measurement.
{"formula": "Ag2BeGeSe4", "space_group": "I-4", "property": "point defect", "of": {"defect": "Be vacancy"}, "method": {"name": "HSE06 supercell at one k-point, with the atoms held where r²SCAN left them after a search in PBEsol, and corrected for its size", "program": "VASP 6.6.1, with our DFT code for the band gap and the permittivities, our DFT code for the step to the valence-band top, and pydefect 0.10.1 for the correction", "known_error": "This sort of defect wasn't checked systematically, but donors' levels deeper than 0.1 eV were 0.3 eV from measured ones on average, and anion vacancies' 0.5 eV. Any check of this hybrid's levels against measurement, here or in the notes, used r²SCAN's step from the supercell's highest filled level to the valence-band top. None was repeated with the hybrid's own step, which is used here. That step is calculated in our DFT code, and is taken to be the same in VASP."}, "notes": ["Charges from +2 to −2 were calculated, in a supercell of 48 atoms whose images lie 10.7 Å apart. There, at one mean-value k-point, away from Γ, VASP relaxed 25 defect structures with PBEsol, and then, with r²SCAN, the best at each charge that the defect held. A relaxation stops, often at its first step in the second functional, once it is predicted to gain under 4 meV more in the first or 8 meV in the second, and that gain is counted. One that runs out of steps may have up to 50 meV left. The size correction (after Kumagai and Oba) uses a static permittivity of 10.4 to 10.8 by axis.", "At a charge of 0 or above, the vacancy's holes can bond the anions around it in many ways. So further starting structures brought those anions together, or moved one towards the empty site. The most promising new structures, if any, were also relaxed in r²SCAN, and count where it finds them clearly lower. A still lower one isn't ruled out.", "Each charge's spin was chosen at a k-point that splits degenerate levels, and in PBEsol unless another came close there, so a higher one may be the true one.", "The remaining notes are on the crystal's structure and ground state.", "r²SCAN puts Cu's and Ag's filled d levels too high, so such a compound's gap is typically 0.6 to 1.1 eV too narrow, and can close."], "caution": "Some of these results are doubtful; see the notes after them.", "structure": {"cell": {"a": 5.937, "c": 10.444}, "sites": [["Ag", "2a", 0, 0, 0], ["Ag", "2c", 0, 0.5, 0.25], ["Be", "2b", 0, 0, 0.5], ["Ge", "2d", 0, 0.5, 0.75], ["Se", "8g", 0.2022, 0.2414, 0.6183]], "relaxed_in": "r²SCAN", "starting_structure": "a calculated one from the Alexandria database"}, "values": {"host_band_gap_eV": 1.69, "stable_charges": [0, -1, -2], "transition_levels": [{"charges": "0/-1", "above_valence_band_eV": null, "below_conduction_band_eV": null}, {"charges": "-1/-2", "above_valence_band_eV": 0.61, "below_conduction_band_eV": 1.08}]}, "ground_state": {"method": "r²SCAN", "program": "our DFT code", "energy_above_hull_meV_per_atom": 8, "magnetic_order": "none"}, "notes_on_the_results": {"notes": ["VASP then ran HSE06 on four of the defect's structures and on the perfect cell, with the atoms held. Those are the states that were stable in r²SCAN or might become so, and the hybrid hasn't tested any other charge. The valence-band top is the perfect cell's highest level, moved by HSE06's own step from its k-point to the true top, and the gap of 1.7 eV is HSE06's by our DFT code. The step from the perfect cell's highest filled level to the valence-band top is 0.22 eV, by two HSE06 runs in our DFT code on r²SCAN's structures: the perfect supercell at its one k-point, and the crystal's own cell on a k-mesh. Having only one k-point shifts that level, usually downwards through the exact exchange, and counting the step from it cancels that error.", "A carrier is widely spread in the hybrid. In so small a cell its exchange with itself and the size correction then make its level too deep, so that isn't settled. In our tests such acceptors came out 0.15 to 0.35 eV deeper than measured.", "A hybrid can put a charge's structures and spins in another order than r²SCAN does, and tends to favour bonds between anions. So any other one that r²SCAN had relaxed was to be repeated too, if by r²SCAN's differences of energy it would come within 0.2 eV of being stable in HSE06, within 0.5 eV at a charge that HSE06 hadn't yet run, or within 0.8 eV where it has more such bonds than r²SCAN's choice. That added one run, at a charge of 0, but that changes none of the stable states.", "As the Fermi level rises through the gap, the defect's charge goes from 0 to −1, then −2. (0/−1) isn't settled, and came out 0.23 eV above the valence-band top and 1.46 eV below the conduction-band bottom. (−1/−2) lies 0.61 eV above the valence-band top and 1.08 eV below the conduction-band bottom. No positive state was found to be stable in the gap (though the crossing (+1/0) lies only 0.11 eV inside the valence band).", "Counting from the valence-band top, the study from r²SCAN's energies, in the same gap, has (0/−1) at 0.09 eV; (−1/−2) at 0.84 eV. Not all of that study's levels are settled.", "At a charge of −2, its 4 nearest Se (at first 2.24 Å away) move about 0.1 Å inwards. At a charge of −1, with one unpaired electron and 33% of the atoms' spin on two Se, its 4 nearest Se (at first 2.24 Å away) move about 0.1 Å inwards. At a charge of 0, with two unpaired electrons and 48% of the atoms' spin on six Se, its 4 nearest Se (at first 2.24 Å away) move about 0.1 Å inwards.", "At a charge of 0 a carrier has a wide orbital, which in so small a cell gains up to 0.12 eV too much by exchange with itself, so it may be bound that much less."]}, "run_times": {"this_property": ["Our DFT code, r²SCAN single point (8 atoms, 4×4×4 k-mesh): 5 s on 4 vCPUs (AMD EPYC 9R45).", "Our DFT code, HSE06 single point with band energies (8 atoms, 75 k-points, bands at 3 k-points): 54 s on 16 vCPUs (AMD EPYC).", "Our DFT code, r²SCAN single point with band energies (8 atoms, 5×5×5 k-mesh, bands at 4 k-points): 14 s on 4 vCPUs (AMD EPYC).", "Our DFT code, r²SCAN DFPT Γ-point phonons, permittivity and Born charges with their ground state (8 atoms, 128 k-points, 432-point k-mesh for the density and further k-points of its own for the field's response): 1.7 min on 16 vCPUs (Intel Xeon).", "pydefect, finite-size charge corrections, 26 runs: 1 to 3 s each on 4 vCPUs, summing to 56 s.", "Our DFT code, HSE06 single point of the perfect supercell for the step to the valence-band top (48 atoms, 1 k-point): 12 s on 16 vCPUs (Intel Xeon).", "Our DFT code, HSE06 single point with band edges for the step to the valence-band top (8 atoms, 125 k-points): 14 s on 16 vCPUs (Intel Xeon).", "Its runs, timed or not, include those on the perfect crystal, and the semilocal search for the defect's structures."]}}